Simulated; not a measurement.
{"formula": "ScRuIrSi2", "space_group": "I-4m2", "property": "electric field gradients and quadrupole couplings", "method": {"name": "r²SCAN", "program": "dft", "known_error": "These runs use's own PAW data, which differ from the ground state's."}, "notes": ["The gradients are for atoms at rest. Vzz is the tensor's principal value of largest size. A coupling is the size of eQVzz/h, for the isotope's tabulated quadrupole moment Q (Stone, IAEA, INDC(NDS)-0833, 2021).", "Spin–orbit coupling is left out, which can move the gradients at and beside Ir. In our tests it moved some heavy elements' by next to nothing, and Bi's in Bi₂Se₃ by over half."], "caution": "Some of these results are doubtful; see the notes after them.", "values": {"sites": {"Sc": {"Vzz_1e21_V_per_m2": -2.94, "asymmetry": 0.0, "isotope": "45Sc", "quadrupole_coupling_size_MHz": 15.7, "highest_NQR_line_MHz": 3.36}, "Ru": {"Vzz_1e21_V_per_m2": 2.93, "asymmetry": 0.0, "isotope": "101Ru", "quadrupole_coupling_size_MHz": 32.6, "highest_NQR_line_MHz": 9.78}, "Ir": {"Vzz_1e21_V_per_m2": 14.3, "asymmetry": 0.0, "Vzz_axis": "along c", "isotope": "191Ir", "quadrupole_coupling_size_MHz": 282, "highest_NQR_line_MHz": 141}, "Si": {"Vzz_1e21_V_per_m2": -0.47, "asymmetry": 0.08}}}, "structure": {"cell": {"a": 4.061, "c": 9.474}, "sites": [["Sc", "2a", 0, 0, 0], ["Ru", "2c", 0, 0.5, 0.25], ["Ir", "2d", 0, 0.5, 0.75], ["Si", "4e", 0, 0, 0.3755]], "relaxed_in": "r²SCAN", "starting_structure": "a calculated one from the Alexandria database"}, "ground_state": {"method": "r²SCAN", "program": "dft", "energy_above_hull_meV_per_atom": 12, "magnetic_order": "none"}, "notes_on_the_results": {"notes": ["By Löwdin's projections in the DFT code, Ir's d orbitals hold 8.13 electrons, and dxy + dx²−y² − (dxz + dyz)/2 − dz² is −0.14, with z along the axis of Vzz. These counts move charge from anions to cations, so they compare only between sites with like neighbours, and to about 0.03 electron. A positive imbalance makes Vzz more positive, but uneven p orbitals, which aren't counted, often outweigh it.", "The gradient at Ir is less sure than the known error says.", "At Sc, Ru and Si, a coarser mesh of k-points may change the gradient by up to a quarter, or by 0.04 × 10²¹ V/m² where it is small."]}, "run_times": {"this_property": ["r²SCAN single point with electric field gradients (5 atoms, 4,800 k-points): 25 s on 4 vCPUs (Intel Xeon).", "r²SCAN single point with electric field gradients on a coarser k-mesh as a check (5 atoms, 3,087 k-points): 15 s on 4 vCPUs (Intel Xeon).", "r²SCAN single point (5 atoms, 1,152 k-points): 14 s on 4 vCPUs (AMD EPYC).", "Together these used 3.6 vCPU-minutes."]}}